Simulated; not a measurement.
{"formula": "LaPd5Sb2", "space_group": "Immm", "property": "electric field gradients and quadrupole couplings", "method": {"name": "r²SCAN", "program": "our DFT code", "known_error": "In our tests on 74 crystals, 83 quadrupole couplings of various elements lay typically 10% from the measured ones, and within 25% four times in five, though small ones can be far off."}, "notes": ["The gradients are for atoms at rest. Vzz is the tensor's principal value of largest size. A coupling is the size of eQVzz/h, for the isotope's tabulated quadrupole moment Q (Stone, IAEA, INDC(NDS)-0833, 2021). A site's number counts its element's sites in the structure's order.", "Spin–orbit coupling is left out, which can move the gradients at and beside Sb. In our tests it moved some heavy elements' by next to nothing, and Bi's in Bi₂Se₃ by over half."], "caution": "Some of these results are doubtful; see the notes after them.", "values": {"sites": {"La": {"Vzz_1e21_V_per_m2": 7.69, "asymmetry": 0.72, "isotope": "139La", "quadrupole_coupling_size_MHz": 38.3, "highest_NQR_line_MHz": 7.75}, "Pd1": {"Vzz_1e21_V_per_m2": 3.23, "asymmetry": 0.28, "isotope": "105Pd", "quadrupole_coupling_size_MHz": 51.5, "highest_NQR_line_MHz": 15.2}, "Pd2": {"Vzz_1e21_V_per_m2": -3.01, "asymmetry": 0.15, "isotope": "105Pd", "quadrupole_coupling_size_MHz": 48.0, "highest_NQR_line_MHz": 14.3}, "Sb": {"Vzz_1e21_V_per_m2": -12.0, "asymmetry": 0.85, "Vzz_axis": "along c (towards a neighbouring Pd)", "isotope": "121Sb", "quadrupole_coupling_size_MHz": 158, "highest_NQR_line_MHz": 42.7}}}, "structure": {"cell": {"a": 4.202, "b": 7.159, "c": 10.647}, "sites": [["La", "2a", 0, 0, 0], ["Pd", "2d", 0.5, 0, 0.5], ["Pd", "8l", 0, 0.1927, 0.369], ["Sb", "4j", 0.5, 0, 0.257]], "relaxed_in": "r²SCAN", "starting_structure": "a calculated one from the Alexandria database"}, "ground_state": {"method": "r²SCAN", "program": "our DFT code", "energy_above_hull_meV_per_atom": 90, "magnetic_order": "none"}, "notes_on_the_results": {"notes": ["By Löwdin's projections, Sb's p orbital along the axis of Vzz holds 1.21 electrons, and the two across it 1.13 each on average. These counts move charge from anions to cations, so they compare only between sites with like neighbours, and to about 0.03 electron. In our tests an imbalance of under 0.2 electron followed the gradient poorly.", "The gradient at Pd1 and Pd2 is what is left of large parts that cancel. In our repeats of gradients over 0.3 × 10²¹ V/m² that passed our other checks, our DFT code's and VASP's sizes differed by over a quarter at 3 of 36 sites of Pd and 12 of 55 of Pt.", "At La, Pd1 and Pd2, a coarser mesh of k-points may change the gradient by up to a quarter, or by 0.04 × 10²¹ V/m² where it is small.", "Where the asymmetry is near 1, Vzz's sign and axis say little."]}, "run_times": {"this_property": ["Our DFT code, r²SCAN single point with electric field gradients, 2 runs (8 atoms): 17 s (1,215 k-points) and 21 s (2,400 k-points) on 16 vCPUs (AMD EPYC).", "Our DFT code, r²SCAN single point (8 atoms, 576 k-points): 38 s on 4 vCPUs (AMD EPYC).", "Together these used 13 vCPU-minutes."]}}